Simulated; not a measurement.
{"formula": "K2ThIrO6", "space_group": "Fm-3m", "property": "relaxed structure and formation energy", "method": {"name": "r²SCAN", "program": "our DFT code", "known_error": "On oxides and halides in our tests, it missed measured formation enthalpies by 0.07 eV per atom and volumes by 1% on average. Its competing phases and elements may have used any of our builds. Put on one zero, their energies agreed within 0.13 meV per atom in nine of ten, but about one magnetic run in fifty ended in another state."}, "notes": ["A learned potential took the relaxation's first steps, and DFT finished it. No distortion of lower symmetry was looked for, except any that an order of spins or orbitals brings, so the crystal may be unstable against one.", "The values with spin–orbit coupling rest on a further run, with no atom moved and the spins started along c. All the others leave it out. In our tests on ThN and ThTe, the coupling raised the formation energy by 0.01 eV per atom in our DFT code, but by 0.06 and 0.03 in VASP.", "The hull is built from a list of measured and predicted phases of these elements, in the same method. Most of those were relaxed by a learned potential and then loosely by DFT, which in a few left the potential's cell as it was.", "In our tests the cohesive energies of 22 transition metals missed by 0.4 eV per atom on average, and a compound carries its elements' errors in proportion.", "In our tests the cohesive energies of Th to Cm missed by up to 1 eV per atom.", "The formation energy is relative to bcc K, fcc Th, fcc Ir and O₂ molecules.", "Our list of phases has no other structure of this formula, so none was compared.", "Thorium has no stable isotope, so this crystal is radioactive.", "Its gap is called direct or indirect in the zone of the magnetic cell, which is twice as large as the crystal's primitive cell and folds its bands.", "Its two gaps alone don't show whether spin–orbit coupling has inverted the bands.", "The magnetic orders were compared without spin–orbit coupling, which is strong on Ir, and can change which is lowest.", "r²SCAN can choose the wrong magnetic order, or give one to a crystal that really has none."], "caution": "Some of these results are doubtful; see the notes after them.", "values": {"formation_energy_eV_per_atom": -2.132, "energy_above_hull_meV_per_atom": 28, "cohesive_energy_eV_per_atom": 5.31, "band_gap_eV": 0.17, "gap_is_direct": false, "least_direct_gap_eV": 0.53, "density_g_per_cm3": 6.67, "volume_Å3_per_atom": 14.89, "magnetic_order": "antiferromagnetic", "kind_of_order_is_decided_in_this_method": true, "net_moment_μB_per_formula_unit": 0.0, "formation_energy_with_spin_orbit_eV_per_atom": -2.143, "band_gap_with_spin_orbit_eV": 0.17, "dimensions_of_bonding": 3, "is_polar": false, "nearest_neighbours_Å": {"Ir–O": 1.92, "Th–O": 2.28, "K–O": 2.98}, "neighbours": {"K": "12 O at 2.98 Å [KO₁₂ cuboctahedron]", "Th": "6 O at 2.28 Å [ThO₆ octahedron]", "Ir": "6 O at 1.92 Å [IrO₆ octahedron]", "O": "1 Ir at 1.92 Å, 1 Th at 2.28 Å and 4 K at 2.98 Å"}, "shortest_distances_of_other_pairs_Å": {"K–Th": 3.64, "K–Ir": 3.64}, "lowest_mixture_of_other_formulas": [{"formula": "K3IrO5", "space_group": "C2/m", "share_of_atoms": 0.45, "formation_energy_eV_per_atom": -1.322, "structure_is_from": "our own calculations"}, {"formula": "ThO2", "space_group": "Fm-3m", "share_of_atoms": 0.3, "formation_energy_eV_per_atom": -4.194, "structure_is_from": "the Materials Project"}, {"formula": "KIrO3", "space_group": "Pn-3", "share_of_atoms": 0.25, "formation_energy_eV_per_atom": -1.227, "structure_is_from": "the Materials Project"}], "energy_above_that_mixture_meV_per_atom": 28}, "structure": {"cell": {"a": 8.415}, "sites": [["K", "8c", 0.25, 0.25, 0.25], ["Th", "4a", 0, 0, 0], ["Ir", "4b", 0.5, 0.5, 0.5], ["O", "24e", 0.2714, 0, 0]], "relaxed_in": "r²SCAN", "before_relaxation": {"source": "a calculated one from the Alexandria database", "space_group": "Fm-3m", "cell": {"a": 8.491}, "sites": [["K", "8c", 0.25, 0.25, 0.25], ["Th", "4a", 0, 0, 0], ["Ir", "4b", 0.5, 0.5, 0.5], ["O", "24e", 0.2701, 0, 0]]}}, "notes_on_the_results": {"notes": ["Through its 6 O, Th shares corners with 6 Ir. Through its 6 O, Ir shares corners with 6 Th. That count leaves out K.", "Without a U, the gap in r²SCAN of a compound with moments on an open d shell can be several times too narrow."]}, "run_times": {"relaxation_and_ground_state": ["The learned potential PET-MAD, first guess at the structure, which DFT may not use (10 atoms): 10 s on 4 vCPUs (Intel Xeon).", "Our DFT code, r²SCAN single point, 10 runs: from 5 s (10 atoms, 5×5×5 k-mesh, light settings) to 23 s (20 atoms, 54 k-points, spin-polarised, light settings) on 4 vCPUs (Intel Xeon), summing to 2.4 min.", "Our DFT code, r²SCAN single point (20 atoms, 150 k-points, spin-polarised): 6 s on 16 vCPUs (AMD EPYC).", "Our DFT code, r²SCAN relaxation, 2 runs (spin-polarised, 5 steps): 8 s (10 atoms, 7×7×7 k-mesh) and 12 s (20 atoms, 64 k-points) on 16 vCPUs (Intel Xeon).", "Our DFT code, r²SCAN single point with band energies, 2 runs (20 atoms, 150 k-points, spin-polarised): 15 s (bands at 12 k-points) and 25 s (bands at 68 k-points) on 16 vCPUs (Intel Xeon).", "Our DFT code, r²SCAN single point with band energies (20 atoms, 36 k-points, bands at 11 k-points, spin-polarised): 24 s on 4 vCPUs (Intel Xeon).", "Our DFT code, r²SCAN+SOC single point with band energies, 2 runs (20 atoms, 36 k-points): 20 s (bands at 11 k-points) and 24 s (with a search for the band edges over many further k-points) on 16 vCPUs (Intel Xeon).", "Together these used 41 vCPU-minutes."]}}